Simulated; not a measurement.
{"formula": "La2MoO6", "space_group": "I4_1/acd", "property": "point defect", "of": {"defect": "O vacancy", "site": ["O", "16e", 0.2439, 0, 0.25]}, "method": {"name": "r²SCAN supercell at one k-point, searched from several starting structures in PBEsol, corrected for its size, and set against HSE06's band edges", "program": "VASP 6.6.1, with our DFT code for the band edges and the permittivity, and pydefect 0.10.1 for the correction", "known_error": "Seven anion vacancies' levels were 0.6 eV from measured ones on average; formation energies were 0.5 eV off for Schottky and Frenkel pairs, nearly all in halides, and a like calculation of neutral oxygen vacancies was 0.8 eV off."}, "notes": ["In such a compound of Mo, HSE06's gap may be too wide as well as too narrow, and the levels' depths err with it. The edges' error also passes into the formation energies of charged states, and of those with a shallow or localised carrier.", "The remaining notes are on the crystal's structure and ground state.", "In a wide-gap oxide of Ti, V, Nb, Ta, Mo or W, the gap in r²SCAN is typically 0 to 15% below the measured edge of absorption, by our tests."], "caution": "Some of these results are doubtful; see the notes after them.", "structure": {"origin_choice": 2, "cell": {"a": 5.8, "c": 32.116}, "sites": [["La", "16d", 0, 0.25, 0.0385], ["Mo", "8a", 0, 0.25, 0.375], ["O", "16e", 0.2439, 0, 0.25], ["O", "32g", 0.1667, 0.0816, 0.8398]], "relaxed_in": "r²SCAN", "starting_structure": "a calculated one from the Materials Project"}, "values": {"host_band_gap_eV": 4.0, "stable_charges": [2, 1, 0], "further_charges_may_be_stable": true, "transition_levels": [{"charges": "+2/+1", "above_valence_band_eV": 2.84, "below_conduction_band_eV": 1.16, "kind": "electron localised at the defect"}, {"charges": "+1/0", "above_valence_band_eV": null, "below_conduction_band_eV": null}], "formation_energy_with_fermi_level_at_valence_band_top_eV": {"+2": -4.17, "+1": -1.33, "0": null}, "formation_energy_with_fermi_level_in_mid_gap_eV": -0.17, "growth_for_these_energies": {"favours_the_defect": "most", "chemical_potentials_from_elements_at_0_K_eV": {"O": -2.94}, "in_equilibrium_with": ["solid La₄Mo₂O₁₁ from the Materials Project"]}, "opposite_growth": {"chemical_potentials_from_elements_at_0_K_eV": {"O": -1.1}, "in_equilibrium_with": ["O₂ gas at 1000 K and 1 bar"], "adds_to_formation_energy_eV": 1.84}, "unpaired_electrons": {"+2": 0, "+1": 1}, "capture_of_a_carrier": {"charge_before": 1, "captures": "hole", "zero_phonon_line_eV": 2.84, "relaxation_energy_eV": 0.88, "mean_phonon_energy_meV": 78, "huang_rhys_factor": 11.4, "classical_barrier_to_nonradiative_capture_eV": 1.09, "emission_peak_if_radiative_eV": 1.96, "emission_width_at_300_K_eV": 0.65}}, "ground_state": {"method": "r²SCAN", "program": "our DFT code", "energy_above_hull_meV_per_atom": 0, "magnetic_order": "none"}, "notes_on_the_results": {"notes": ["Charges from +2 to 0 were calculated, in a supercell of 144 atoms whose images lie 11.6 Å apart. There, at one mean-value k-point, away from Γ, VASP relaxed six defect structures with PBEsol, and then, with r²SCAN, the best at each charge that the defect held. A relaxation stops, often at its first step in the second functional, once it is predicted to gain under 4 meV more in the first or 8 meV in the second, and that gain is counted. One that runs out of steps may have up to 50 meV left. The size correction (after Kumagai and Oba) uses a static permittivity of 13.6 to 15.5 by axis. Of two sites it is on the one that is lowest at a charge of +2, by 0.39 eV in PBEsol. Its other charges were started only there, and on another site its levels may differ.", "Aligned by the mean electrostatic potential, HSE06's valence-band top lies 0.62 eV below r²SCAN's, and its conduction-band bottom 0.33 eV above r²SCAN's, whose gap is 3.05 eV with the supercell's settings. Unless it is said below, a deep level stays put while those edges move, so its depth changes by that edge's shift.", "At the level (+2/+1) the electron is localised on a single Mo (one with 4 O neighbours). Its energy is taken from the orbital that it fills, in the distorted cell with that orbital empty, since r²SCAN would spread it out, and moves with the conduction-band bottom from r²SCAN to HSE06. The level (+1/0) isn't given: a further electron may well be held like the one before it, but this method can't show how deeply. It isn't known whether the defect can turn negative.", "At a charge of +2, its 4 nearest La (at first 2.37 to 2.42 Å away) move about 0.2 Å outwards. At a charge of +1 the defect has the localised electron. 68% of its orbital is on one Mo, with 21% in all on three O nearby. The Mo's 4 bonds to O, of 1.77 to 1.82 Å, lengthen by 0.07 Å.", "At a charge of +1 the defect can capture a hole from the valence-band top, which frees 2.84 eV. The atoms then move, by 2.3 amu^½ Å in mass-weighted distance, and give 0.88 eV to phonons, so the emission peaks at 1.96 eV. Of that relaxation, 0.20 eV is the correction for the cell's size, mostly for the ions' polarisation beyond it. The motion and its forces are only those within the cell. By the forces that set off that motion, the phonons' mean energy is 78 meV, and so the Huang–Rhys factor is 11. That makes the band 0.62 eV wide at half its height in the cold, and 0.65 eV at 300 K. The two states' parabolas cross 1.1 eV up, which is the classical barrier to capture without light. Any error in HSE06's gap passes into these energies. Stiff modes rule the phonons' mean energy, so the Huang–Rhys factor is a lower bound. The hole is taken from its band's edge, though by this method it first traps itself in this crystal, by 0.57 eV, which would lower the zero-phonon line by as much. In our tests in GaN, this method's emission peaks were 0.15 to 0.9 eV too low.", "By this method an electron also traps itself in the perfect crystal, by 0.80 eV, so no more than the rest of its depth binds it to the defect.", "These numbers aren't settled, and are only for information. With the Fermi level at the valence-band top, the formation energy came out at 2.51 eV or less at a charge of 0. A bound isn't a run's energy, but that of the next charge with a weakly bound carrier added.", "O₂ is taken as no richer than at 1000 K and 1 bar, and all else is at 0 K. With the Fermi level less than 2.08 eV above the valence-band top its energy is below zero, so it would form until it had pushed the Fermi level back."]}, "run_times": {"this_property": ["Our DFT code, r²SCAN single point (36 atoms, 25 k-points): 23 s on 4 vCPUs (AMD EPYC).", "Our DFT code, HSE06 single point with band energies (36 atoms, 25 k-points, bands at 3 k-points): 5.9 min on 16 vCPUs (AMD EPYC).", "Our DFT code, r²SCAN single point with band energies (36 atoms, 49 k-points, bands at 4 k-points): 15 s on 16 vCPUs (AMD EPYC).", "Our DFT code, r²SCAN DFPT Γ-point phonons, permittivity and Born charges with their ground state (36 atoms, 25 k-points, further k-points of its own for the field's response): 2.3 min on 16 vCPUs (AMD EPYC).", "pydefect, finite-size charge corrections, 13 runs: 2 to 5 s each on 4 vCPUs, summing to 40 s.", "Its runs, timed or not, include those on the perfect crystal, and any on an element, but not those behind its hull of competing phases."]}}